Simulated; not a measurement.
{"material": "amorphous Sb₄₉Ge₁₃Se₃₈", "family": "selector and phase-change alloys", "design": {"base": "Sb", "second": "Ge", "second_percent": 13, "third": "Se", "third_percent": 38, "fourth": null, "fourth_percent": 0}, "nominal_atomic_percent": {"Ge": 13.0, "Sb": 49.0, "Se": 38.0}, "method": "One cell of this glass, which learned potentials quenched from the melt and DFT then relaxed. One cell's values scatter about the glass's. The melts were cooled under a load, which was chosen to bring six trial glasses near their measured densities. So fast a quench leaves more disorder than a real glass has, and the composition may really crystallise or unmix. VASP then calculated the cells in r²SCAN+rVV10 at one k-point, without spin. A cell counts as relaxed if no force is over 0.15 eV/Å. A learned potential proposes how the ions follow a strain or a field, and directions in which it slides are pinned. That can leave one cell's modulus a fifth too high. The moduli are Voigt's averages, an upper bound. Neighbours are counted within 0.4 Å of the sum of their covalent radii but not across four-membered rings, and their means are over the atoms. The mean bond length averages each kind of bond's median. The formation energy is from the elements' crystals and molecules, whose runs had their own cutoff and k-meshes, with no correction. The electrons' responses are plain r²SCAN's. The spectrum is of independent electrons on a finer mesh, with the empty bands raised by HSE06's shift. Tauc's line is fitted where α is 100,000 to 400,000 per cm. The index is at 1550 nm, from that spectrum alone. The index leaves out the defects' absorption, below the Tauc gap or under 0.25 eV in r²SCAN. A nearly gapless cell's index can be a fifth from the others'.", "check_against_measurements": {"summary": "Against measurements on chalcogenide films and glasses, this method's mean error, and its root-mean-square error in a change, were: density 3% low and 4% (32 cases, and 1 with no value); Young's modulus 14% low and 20% (32 cases); index 7% high and 11% (18 cases); dielectric constant κ 4% high and 24% (8 cases, and 2 with no value); Tauc gap 22% low and 29% (27 cases). Over amorphous materials of all sorts, they were 1% high and 2% for 50 bond lengths, and 1% high and 13% for 53 coordination numbers. Between like materials the Tauc gap did no better than predicting no change. There were too few cases to judge dielectric constant κ. No formation energy or thermal conductivity was compared.", "properties": {"density": {"bar": "met", "least_change_taken_as_resolved": "10%"}, "Young's modulus": {"bar": "missed, with an error in a change of 20%, against a bar of 13% and 44% for predicting no change", "least_change_taken_as_resolved": "22%"}, "refractive index": {"bar": "missed, with an error in a change of 11%, against a bar of 3.5% and 22% for predicting no change", "least_change_taken_as_resolved": "13%"}, "mean bond length": {"bar": "missed, with an error in a change of 2.7% among films, against a bar of 2% and 22% for predicting no change", "least_change_taken_as_resolved": "4%"}, "mean coordination number": {"bar": "missed, with an error in a change of 13% (15% among films), against a bar of 10% and 69% for predicting no change", "least_change_taken_as_resolved": "17%"}}, "failed": {"Tauc gap, between like materials": "an error in a change of 29%, against a bar of 9% and 24% for predicting no change"}}, "atoms_in_the_cell": {"Ge": 13, "Sb": 48, "Se": 37}, "density_g_per_cm3": 5.473, "youngs_modulus_gpa": 29.103, "mean_coordination": 2.837, "mean_bond_length_angstrom": 2.684, "formation_energy_ev_per_atom": -0.054, "refractive_index": 4.328, "tauc_gap_ev": 0.581, "bulk_modulus_gpa": 21.431, "shear_modulus_gpa": 11.425, "hse06_gap_between_levels_at_gamma_ev": 0.598, "failures": ["It gave no response to a field. Its gap in r²SCAN is under 0.25 eV, which is too narrow for a finite field."], "structure_from_the_learned_potential": {"cubic_cell_side_angstrom": 14.162, "positions_angstrom": {"Ge": [[13.151, 0.296, 4.225], [2.484, 4.925, 2.307], [13.901, 2.255, 2.937], [12.401, 12.087, 3.731], [12.048, 11.828, 1.246], [8.074, 8.385, 4.3], [12.906, 5.349, 1.993], [10.404, 4.899, 9.364], [13.679, 6.363, 8.059], [7.672, 10.192, 13.404], [0.468, 13.419, 9.671], [1.329, 11.656, 2.481], [11.533, 8.212, 3.366]], "Sb": [[10.913, 13.76, 10.76], [8.92, 1.625, 11.849], [7.943, 5.915, 13.733], [6.547, 3.645, 10.471], [13.142, 11.882, 11.26], [12.972, 13.65, 7.618], [12.873, 10.348, 8.838], [11.115, 8.411, 10.065], [7.128, 5.467, 2.435], [5.116, 12.18, 13.017], [5.195, 1.4, 1.954], [2.263, 8.152, 0.759], [11.077, 6.82, 7.646], [6.182, 11.0, 1.298], [6.855, 6.239, 7.425], [8.057, 2.062, 1.867], [5.642, 10.793, 9.201], [1.32, 3.905, 4.478], [13.004, 7.826, 13.349], [8.649, 9.933, 9.336], [3.03, 1.512, 11.897], [12.19, 1.816, 9.358], [4.58, 7.533, 8.691], [10.883, 3.174, 13.278], [6.699, 13.106, 10.574], [12.302, 4.305, 11.107], [2.333, 3.548, 8.203], [0.749, 4.845, 0.262], [4.567, 5.701, 10.943], [3.087, 5.956, 6.791], [0.845, 1.957, 0.56], [3.014, 12.481, 9.462], [2.125, 4.254, 11.021], [5.231, 3.761, 4.994], [1.418, 9.165, 9.319], [8.325, 14.107, 14.095], [5.253, 6.946, 13.519], [12.672, 0.918, 13.29], [8.358, 14.04, 3.744], [11.233, 10.134, 13.267], [6.241, 11.693, 6.516], [7.123, 1.62, 5.74], [2.682, 12.322, 5.763], [8.114, 6.038, 10.094], [10.228, 11.361, 5.213], [11.059, 3.449, 5.645], [2.323, 12.235, 12.28], [10.024, 12.321, 8.356]], "Se": [[11.749, 3.319, 2.644], [0.111, 12.522, 0.626], [2.809, 7.134, 3.059], [8.801, 10.38, 3.196], [6.04, 7.74, 3.252], [9.981, 2.782, 8.185], [0.062, 10.611, 4.214], [8.013, 13.872, 8.113], [4.691, 13.852, 6.507], [4.185, 0.666, 9.7], [11.63, 9.247, 5.715], [13.154, 6.436, 4.076], [0.469, 0.673, 6.087], [2.45, 13.507, 3.362], [1.721, 9.711, 11.977], [5.417, 3.726, 7.657], [9.256, 8.642, 0.039], [6.987, 3.498, 13.099], [0.44, 6.904, 10.231], [5.977, 13.066, 2.96], [5.841, 9.153, 12.184], [11.022, 14.051, 1.01], [5.536, 0.587, 13.566], [3.139, 10.419, 1.645], [4.236, 10.255, 5.483], [7.799, 8.865, 6.65], [13.898, 4.031, 7.721], [1.002, 7.598, 6.646], [11.297, 6.375, 0.572], [4.632, 4.266, 1.37], [9.564, 6.616, 3.835], [3.205, 2.165, 4.888], [8.752, 11.472, 11.622], [14.005, 8.757, 1.356], [8.574, 3.776, 5.112], [10.972, 0.871, 5.182], [0.541, 1.384, 10.835]]}}, "structure_relaxed_by_dft": {"cubic_cell_side_angstrom": 14.336, "positions_angstrom": {"Ge": [[13.202, 0.273, 4.239], [2.377, 4.81, 2.362], [14.01, 2.179, 2.893], [12.607, 12.197, 3.779], [12.283, 12.028, 1.272], [8.177, 8.719, 4.4], [12.924, 5.29, 1.972], [10.721, 4.888, 9.669], [13.776, 6.435, 8.325], [7.854, 10.509, 13.609], [0.712, 13.53, 9.574], [1.432, 11.861, 2.446], [11.746, 8.251, 3.265]], "Sb": [[11.109, 13.922, 10.943], [9.02, 1.59, 11.753], [7.87, 6.317, 13.938], [6.842, 3.562, 11.003], [13.471, 12.119, 11.257], [13.174, 13.694, 7.664], [13.284, 10.351, 9.021], [11.376, 8.616, 10.285], [7.371, 5.894, 2.524], [5.187, 12.351, 12.931], [5.231, 1.57, 2.014], [2.131, 8.084, 0.956], [11.176, 6.913, 7.934], [6.014, 11.172, 1.129], [6.941, 6.127, 7.695], [8.12, 2.135, 1.785], [5.732, 11.12, 9.17], [1.178, 3.823, 4.538], [13.125, 7.982, 13.711], [8.85, 10.123, 9.703], [3.216, 1.667, 11.738], [12.453, 1.68, 9.409], [4.7, 7.62, 8.937], [10.762, 3.191, 13.421], [6.513, 13.693, 10.295], [12.622, 4.145, 11.444], [2.275, 3.739, 8.433], [0.64, 4.847, 0.271], [4.74, 5.813, 11.202], [3.094, 6.143, 7.013], [0.735, 1.949, 0.478], [2.826, 11.739, 9.247], [2.195, 4.461, 11.26], [5.28, 3.796, 5.107], [1.482, 9.015, 9.77], [8.168, 0.116, 14.083], [5.162, 7.376, 13.638], [12.643, 1.022, 13.462], [8.422, 14.221, 3.574], [11.491, 10.396, 13.486], [6.324, 11.78, 6.399], [7.186, 1.575, 5.684], [2.765, 12.586, 5.726], [8.309, 5.92, 10.325], [10.555, 11.312, 5.336], [11.133, 3.367, 5.73], [2.38, 12.066, 12.116], [10.144, 12.496, 8.602]], "Se": [[11.839, 3.241, 2.626], [0.188, 12.622, 0.561], [2.869, 7.005, 3.181], [9.192, 10.56, 3.248], [6.158, 8.102, 3.309], [10.234, 2.825, 8.352], [0.221, 10.901, 4.287], [8.12, 14.032, 8.053], [4.83, 14.044, 6.407], [4.338, 0.8, 9.561], [11.87, 9.122, 5.656], [13.179, 6.369, 4.064], [0.389, 0.668, 6.046], [2.626, 13.697, 3.262], [1.804, 9.543, 12.393], [5.589, 3.801, 7.771], [9.495, 9.021, 0.144], [6.999, 3.881, 13.607], [14.306, 6.802, 10.638], [6.092, 13.072, 2.907], [6.026, 9.467, 12.259], [11.215, 14.209, 1.048], [5.501, 0.637, 13.78], [3.142, 10.375, 1.747], [4.21, 10.42, 5.499], [7.883, 9.16, 6.672], [14.08, 4.127, 7.852], [0.979, 7.696, 6.958], [11.333, 6.435, 0.593], [4.526, 4.16, 1.473], [9.516, 6.779, 3.914], [3.212, 2.25, 5.092], [8.825, 11.748, 11.788], [14.09, 8.988, 1.551], [8.665, 3.728, 5.089], [11.024, 0.805, 5.247], [0.781, 1.367, 10.683]]}}, "run_times": ["melt and quench on a learned NEP in LAMMPS, and an anneal on PET-MAD-S 1.6, 6 runs (98 to 102 atoms): 952 to 1,111 s each on 4 vCPUs (AMD EPYC).", "r²SCAN+rVV10 relaxation in VASP, 6 runs (98 to 102 atoms): 585 to 1,316 s each on 16 vCPUs (AMD EPYC, Intel Xeon).", "r²SCAN response to a field in VASP, 2 runs (98 to 102 atoms): 1,867 to 3,390 s each on 16 vCPUs (Intel Xeon).", "r²SCAN+rVV10 force constants in VASP, with no result: 378 s on 16 vCPUs (AMD EPYC).", "r²SCAN+rVV10 elastic constants in VASP, 6 runs (98 to 102 atoms): 629 to 1,150 s each on 16 vCPUs (AMD EPYC, Intel Xeon).", "HSE06 levels in VASP, 4 runs (98 to 102 atoms): 130 to 201 s each on 16 vCPUs (AMD EPYC, Intel Xeon).", "r²SCAN optical spectrum in VASP, 4 runs (98 to 102 atoms): 354 to 620 s each on 16 vCPUs (AMD EPYC, Intel Xeon).", "r²SCAN+rVV10 force constants in VASP (102 atoms): 868 s on 16 vCPUs (AMD EPYC).", "r²SCAN response to a field in VASP, with no result, 2 runs: 109 to 127 s each on 16 vCPUs (AMD EPYC)."]}